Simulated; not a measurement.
{"formula": "K2Ta4O11", "space_group": "R-3c", "property": "spin–orbit splittings at the band edges", "method": {"name": "r²SCAN with spin–orbit coupling", "program": "dft", "known_error": "In our tests on 11 semiconductors with no atom heavier than tellurium, r²SCAN's split-off energies were typically 5% under the measured ones (in Carrier and Wei, arXiv:cond-mat/0403409), while its gaps are usually too narrow, and its spin splittings have had only one test against measurement (Sakano et al., arXiv:1205.3005)."}, "notes": ["The bands, and so the gap, were made self-consistent with spin–orbit coupling, with no atom moved.", "The crystal has an inversion, which with time reversal keeps every level twofold, so no band's spins are split.", "Coordinates of k are in the reciprocal axes of the conventional cell.", "The remaining notes are on the crystal's structure and ground state.", "In a wide-gap oxide of Ti, V, Nb, Ta, Mo or W, the gap in r²SCAN is typically 0 to 15% below the measured edge of absorption, by our tests.", "With spin–orbit coupling a gap in r²SCAN is usually too narrow, so it needn't be nearer the real one than the gap without."], "caution": "The crystal's structure or ground state is in some doubt; see the notes after the results.", "structure": {"cell": {"a": 6.284, "c": 36.95}, "sites": [["K", "12c", 0, 0, 0.174], ["Ta", "6b", 0, 0, 0], ["Ta", "18e", 0.3653, 0, 0.25], ["O", "12c", 0, 0, 0.0936], ["O", "18e", 0.7551, 0, 0.25], ["O", "36f", 0.0387, 0.2717, 0.5316]], "relaxed_in": "r²SCAN", "starting_structure": "a calculated one from the Materials Project"}, "values": {"r²SCAN_gap_without_the_coupling_eV": 3.87, "r²SCAN_gap_with_the_coupling_eV": 3.74, "valence_top_at": "Γ", "conduction_bottom_at": "zone-boundary point k = (0, 0.5, 1)", "valence_spin_splitting_meV": 0, "valence_spin_splitting_coefficient_α_eV_Å": 0, "conduction_spin_splitting_meV": 0, "conduction_spin_splitting_coefficient_α_eV_Å": 0}, "ground_state": {"method": "r²SCAN", "program": "dft", "energy_above_hull_meV_per_atom": 0, "magnetic_order": "none"}, "notes_on_the_results": {"notes": ["Without the coupling, neither edge is a threefold level that lies clear of the other bands, so no split-off energy is given.", "The remaining notes are on the crystal's structure and ground state.", "The ground state's band edges weren't searched for again with spin–orbit coupling, so its gap with that may be too wide."]}, "run_times": {"this_property": ["r²SCAN+SOC single point with band energies (34 atoms, 32 k-points, with a search for the band edges over many further k-points): 24 s on 16 vCPUs (AMD EPYC)."]}}